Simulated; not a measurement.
{"formula": "K2HfSe3", "space_group": "C2/m", "property": "relaxed structure and formation energy", "method": {"name": "r²SCAN+rVV10", "program": "dft", "known_error": "On compounds with a large volume per atom in our tests, it missed measured formation enthalpies by 0.06 eV per atom and volumes by 1.7% on average. Its competing phases and elements may have used any of our builds. Put on one zero, their energies agreed within 0.13 meV per atom in nine of ten, but about one magnetic run in fifty ended in another state."}, "notes": ["A learned potential took the relaxation's first steps, and DFT finished it. No distortion of lower symmetry was looked for, except any that an order of spins or orbitals brings, so the crystal may be unstable against one.", "The values with spin–orbit coupling rest on a further run, with no atom moved. All the others leave it out.", "The hull is built from a list of measured and predicted phases of these elements, in the same method. Most of those were relaxed by a learned potential and then loosely by DFT, which in a few left the potential's cell as it was.", "In our tests the cohesive energies of 22 transition metals missed by 0.4 eV per atom on average, and a compound carries its elements' errors in proportion.", "A label such as K1 counts that element's sites, in the structure's order.", "The formation energy is relative to bcc K, hcp Hf and trigonal Se.", "The gap in r²SCAN+rVV10 is typically 20 to 30% too narrow, by our tests.", "With spin–orbit coupling a gap in r²SCAN+rVV10 is usually too narrow, so it needn't be nearer the real one than the gap without."], "values": {"formation_energy_eV_per_atom": -1.57, "energy_above_hull_meV_per_atom": 0, "cohesive_energy_eV_per_atom": 4.34, "band_gap_eV": 2.32, "gap_is_direct": false, "least_direct_gap_eV": 2.5, "density_g_per_cm3": 4.91, "volume_Å3_per_atom": 27.8, "magnetic_order": "none", "formation_energy_with_spin_orbit_eV_per_atom": -1.568, "band_gap_with_spin_orbit_eV": 2.2, "least_direct_gap_with_spin_orbit_eV": 2.43, "dimensions_of_bonding": 3, "is_polar": false, "nearest_neighbours_Å": {"Hf–Se": 2.7, "K–Se": 3.08}, "neighbours": {"K1": "6 Se (2 at 3.08 and 4 at 3.39 Å) [KSe₆ octahedron, uneven bonds, angles 74 to 106°]", "K2": "6 Se (2 at 3.10 and 4 at 3.13 Å) [KSe₆ octahedron, angles 82 to 98°]", "K3": "6 Se (2 at 3.13, 2 at 3.29 and 2 at 3.44 Å) [KSe₆ octahedron, angles 72 to 111°]", "Hf": "6 Se (2 at 2.70 and 4 at 2.71 Å) [HfSe₆ octahedron, angles 79 to 99°]", "Se1": "2 Hf at 2.71 Å (101° apart) and 4 K (1 at 3.08, 1 at 3.10 and 2 at 3.29 Å)", "Se2": "2 Hf at 2.70 and 2.71 Å (99° apart) and 4 K (2 at 3.13, 1 at 3.39 and 1 at 3.44 Å)"}, "shortest_distances_of_other_pairs_Å": {"K–K": 3.75}, "lowest_mixture_of_other_formulas": [{"formula": "K4HfSe4", "space_group": "Pnma", "share_of_atoms": 0.75, "formation_energy_eV_per_atom": -1.504, "structure_is_by_analogy": true}, {"formula": "HfSe2", "space_group": "P-3m1", "share_of_atoms": 0.25, "formation_energy_eV_per_atom": -1.545, "structure_is_from": "the Materials Project"}], "energy_above_that_mixture_meV_per_atom": -56}, "structure": {"cell": {"a": 7.161, "b": 12.413, "c": 7.892, "beta": 107.98}, "sites": [["K", "2a", 0, 0, 0], ["K", "2d", 0, 0.5, 0.5], ["K", "4g", 0, 0.3489, 0], ["Hf", "4h", 0, 0.1687, 0.5], ["Se", "4i", 0.1889, 0, 0.699], ["Se", "8j", 0.2402, 0.1901, 0.2952]], "relaxed_in": "r²SCAN+rVV10", "before_relaxation": {"source": "a calculated one, made by putting other elements into a structure from the Materials Project or the Crystallography Open Database and relaxing it with the learned potential PET-OMat", "space_group": "C2/m", "cell": {"a": 7.243, "b": 12.564, "c": 8.067, "beta": 107.96}, "sites": [["K", "2a", 0, 0, 0], ["K", "2d", 0, 0.5, 0.5], ["K", "4g", 0, 0.3475, 0], ["Hf", "4h", 0, 0.1686, 0.5], ["Se", "4i", 0.1839, 0, 0.6974], ["Se", "8j", 0.239, 0.1923, 0.2987]]}}, "notes_on_the_results": {"notes": ["Through its 6 Se, Hf shares edges with 3 Hf. That count leaves out K.", "Another structure of this formula, one from Alexandria in space group C2/c, lies 22 meV per atom above the crystal.", "The relaxed crystal is itself among the listed phases, one from OQMD.", "No moments survive from a start with parallel spins.", "The band gap is indirect, from Γ to a point near k = (0, 0.89, 0). The least direct gap lies at a point near k = (0, 0.89, 0). Here k is in the reciprocal axes of the conventional cell."]}, "run_times": {"relaxation_and_ground_state": ["The learned potential PET-MAD, first guess at the structure, which DFT may not use (12 atoms): 16 s on 4 vCPUs (AMD EPYC).", "r²SCAN+rVV10 single point, 3 runs (12 atoms): from 10 s (3×3×3 k-mesh) to 56 s (120 k-points) on 4 vCPUs, summing to 83 s.", "r²SCAN+rVV10 relaxation (12 atoms, 30 k-points, 5 steps): 10 s on 4 vCPUs (AMD EPYC 9R45).", "r²SCAN+rVV10 single point with band energies, 3 runs (12 atoms, 30 k-points): from 12 s (bands at 10 k-points) to 28 s (bands at 76 k-points) on 4 vCPUs, summing to 62 s.", "r²SCAN+rVV10+SOC single point with band energies (12 atoms, 3×3×3 k-mesh, bands at 13 k-points): 21 s on 4 vCPUs (AMD EPYC 9R45).", "r²SCAN+rVV10+SOC single point with band energies (12 atoms, 3×3×3 k-mesh, with a search for the band edges over many further k-points): 11 s on 16 vCPUs (AMD EPYC).", "Together these used 16 vCPU-minutes."]}}